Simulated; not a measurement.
{"formula": "InI2", "space_group": "Pnna", "property": "orbital make-up of the electronic states", "method": {"name": "r²SCAN+rVV10, with Löwdin's projections of the states", "program": "our DFT code", "known_error": "In our tests on 61 crystals, our DFT code and VASP agreed within 0.05 eV on a centre and 1 point on a share nine times in ten, but another choice of orbitals often changes a share by 10 to 60% of itself, and typically moves a centre by 0.1 eV, or by 0.3 for an early metal's d and 0.7 for a metal's p."}, "notes": ["Our DFT code projects the states on free atoms' orbitals, made orthogonal by Löwdin's method, and our own script averages over energy, so counts and shares are approximate.", "A shell's centre is the mean energy of the middle 80% of its filled states, over all its element's atoms, and its marks are the means around their 10% and 90% points. Its count includes its share of the bonds, so a formally empty shell has one too.", "Energies are from the valence-band top, and states are counted down to −17 eV. A shell may have gaps between its marks, so its centre is a mean and needn't be a level. Weight in a distant band can pull a mark far out, and the centre too.", "The shares of the highest filled and the lowest empty state are means over any states that are degenerate with them. Those within 0.3 eV can differ, since a flatter band nearby can outweigh that state.", "The rest of the states lies in shells that aren't named, such as most elements' outer s, or in no orbital, as between the atoms.", "These states are calculated without spin–orbit coupling, which would split I 5p and In 5p.", "The remaining notes are on the crystal's structure and ground state.", "The gap of a halide in r²SCAN+rVV10 is typically 25 to 35% too narrow, by our tests."], "structure": {"cell": {"a": 8.396, "b": 10.852, "c": 11.119}, "sites": [["In", "4c", 0.25, 0, 0.1769], ["In", "4d", 0.6558, 0.25, 0.25], ["I", "8e", 0.01, 0.5484, 0.8184], ["I", "8e", 0.1549, 0.6969, 0.4585]], "relaxed_in": "r²SCAN+rVV10", "starting_structure": "a measured one from the Crystallography Open Database"}, "values": {"filled_shells": {"In 5s": {"electrons_per_atom": 1.5, "centre_eV": -3.52, "lower_mark_eV": -7.7, "upper_mark_eV": -0.2}, "In 5p": {"electrons_per_atom": 1.3, "centre_eV": null, "lower_mark_eV": null, "upper_mark_eV": -1.5}, "I 5p": {"electrons_per_atom": 5.2, "centre_eV": -1.77, "lower_mark_eV": -3.7, "upper_mark_eV": -0.7}}, "shares_within_0.3_eV_of_the_valence_band_top_percent": {"I 5p": 61, "In 5s": 36, "In 5p": 2, "the rest": 1}, "shares_within_0.3_eV_of_the_conduction_band_bottom_percent": {"In 5s": 42, "I 5p": 41, "In 5p": 8, "the rest": 9}, "shares_of_the_highest_filled_state_percent": {"I 5p": 54, "In 5s": 44, "In 5p": 1, "the rest": 2}, "shares_of_the_lowest_empty_state_percent": {"In 5s": 43, "I 5p": 40, "In 5p": 8, "the rest": 9}}, "ground_state": {"method": "r²SCAN+rVV10", "program": "our DFT code", "energy_above_hull_meV_per_atom": 5, "magnetic_order": "none"}, "notes_on_the_results": {"notes": ["Part of In 5p lies far down, among the s bands, which pull its lower mark down to −12.1 eV, and can pull its centre too, which comes out at −4.52 eV, so neither is given as a value."]}, "run_times": {"this_property": ["Our DFT code, r²SCAN+rVV10 single point with density of states (24 atoms, 3×3×3 k-mesh, 175-point k-mesh for the density of states): 80 s on 16 vCPUs (AMD EPYC)."]}}